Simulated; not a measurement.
{"formula": "CuInSiSe4", "space_group": "I-4", "property": "piezoelectric response", "method": {"name": "r²SCAN+rVV10, from the Berry phases and stresses of strained cells, the Born charges and the vibrations at Γ, at 0 K, with the response to a field in r²SCAN", "program": "dft", "known_error": "In our tests of r²SCAN on three crystals like wurtzite, d₃₃ was 2 to 20% from the measured one, and a soft crystal's coefficients, or those whose electrons' and atoms' parts largely cancel, can be much further off."}, "notes": ["The coefficients are the independent ones of one domain, in Voigt's notation, with x along a and y in the plane of a and b. e is for a held strain, and d for a free crystal. Both change sign in the inverted crystal.", "The remaining notes are on the crystal's structure and ground state.", "r²SCAN+rVV10 puts Cu's and Ag's filled d levels too high, so such a compound's gap is typically 0.6 to 1.1 eV too narrow, and can close."], "structure": {"cell": {"a": 5.78, "c": 10.32}, "sites": [["Cu", "2a", 0, 0, 0], ["In", "2b", 0, 0, 0.5], ["Si", "2c", 0, 0.5, 0.25], ["Se", "8g", 0.2279, 0.2422, 0.1402]], "relaxed_in": "r²SCAN+rVV10", "starting_structure": "a calculated one, made by putting other elements into a structure from the Materials Project or the Crystallography Open Database and relaxing it with the learned potential PET-OMat"}, "values": {"largest_longitudinal_e_C_per_m2": 0.22, "largest_longitudinal_d_pC_per_N": 4.4, "largest_shear_d_pC_per_N": 14.5, "size_of_hydrostatic_d_pC_per_N": 0.0, "largest_longitudinal_g_mV_m_per_N": 48.2, "largest_thickness_coupling_k2_percent": 0.6, "largest_shear_thickness_coupling_k2_percent": 1.9, "largest_clamped_film_e31f_C_per_m2": 0.29, "largest_harvesting_figure_GPa": 0.93, "e_C_per_m2": {"e14": 0.12, "e15": 0.07, "e31": 0.13, "e36": 0.27}, "d_pC_per_N": {"d14": 3.5, "d15": 2.3, "d31": 3.7, "d36": 12.5}, "elastic_constants_GPa": {"C11": 62.9, "C12": 23.3, "C13": 37.8, "C33": 59.1, "C44": 32.7, "C66": 21.9, "C16": -1.3}}, "ground_state": {"method": "r²SCAN+rVV10", "program": "dft", "energy_above_hull_meV_per_atom": 0, "magnetic_order": "none"}, "notes_on_the_results": {"notes": ["The longitudinal e is largest in size along (x, y, z) = (0.70, 0.41, 0.58), at +0.22 C/m². Of that, −0.51 comes from the electrons with the atoms held, and +0.73 from the atoms' shifts.", "A plate's most nearly longitudinal thickness vibration has a coupling k² of up to 0.6%, with the plate's normal along (x, y, z) = (0.73, 0.42, 0.55). Along it, the static permittivity with the cell held is 10.1, and the stiffness against stretching is 80 GPa. A shear thickness vibration's k² is up to 1.9%, with the normal along (x, y, z) = (0.20, 0.73, 0.66). Its motion is along (x, y, z) = (0.97, −0.24, −0.04), with an e of 0.21 C/m² in size and a stiffness at zero field of 25.6 GPa. The static permittivity along that normal is 10.2.", "In a film that its substrate holds in the plane, the transverse coefficient e₃₁,f, which is the charge on its faces for a stretch in the plane, is up to 0.29 C/m² in size, with the film's normal along c. With that normal, e₃₁,f is −0.29 C/m² for a stretch along (x, y, z) = (−0.53, 0.85, 0.00), against +0.29 for one across that. Of the −0.29, +0.50 comes from the electrons with the atoms held, and −0.79 from the atoms' shifts. The harvesting figure e₃₁,f²/ε is up to 0.93 GPa, with the normal along c, where the film's relative permittivity is 10.6.", "In size, the largest longitudinal d is 4.4 pC/N, along (x, y, z) = (0.71, 0.40, 0.58). The largest voltage coefficient g of a plate with electrodes on its faces, which is d over the free crystal's permittivity, both along its normal, is 48.2 mV m/N, along (x, y, z) = (0.72, 0.41, 0.56). The largest shear coefficient of any cut is 14.5 pC/N in size, with the field along c, and the shear in the plane normal to the field. The crystal isn't polar, so an equal pressure on all sides gives no polarisation."]}, "run_times": {"this_property": ["r²SCAN+rVV10 finite-difference Γ-point phonons with their ground state (7 atoms, 128 k-points): 49 s on 16 vCPUs (AMD EPYC).", "r²SCAN DFPT permittivity and Born charges with their ground state (7 atoms, 128 k-points, further k-points of its own for the field's response): 33 s on 16 vCPUs (AMD EPYC).", "r²SCAN+rVV10 single point with Berry-phase polarisation, 3 runs (7 atoms, 6×6×6 k-mesh): 16 to 28 s each on 4 vCPUs (AMD EPYC), summing to 69 s.", "r²SCAN+rVV10 single point with Berry-phase polarisation, 2 runs (7 atoms, 6×6×6 k-mesh): 12 to 14 s each on 16 vCPUs (AMD EPYC).", "Together these used 33 vCPU-minutes."]}}